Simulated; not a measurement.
{"formula": "AgTaS3", "space_group": "P2_1/m", "property": "Bader charges", "method": {"name": "r²SCAN+rVV10, with Bader's analysis of the density", "program": "our DFT code", "known_error": "In our tests on over 100 crystals, our DFT code's and VASP's mean charges of an element differed by 0.01 e in the median, and by about 0.3 e at most, in perchlorates, where our DFT code's match a calculation with all the electrons."}, "notes": ["A Bader charge is not an oxidation state: in a salt it's usually smaller, and in an alloy it also counts how the atoms share the space.", "Our own script averages the atoms' charges, and gives any maximum of the density on a bond between two like atoms of a non-metal or metalloid to those atoms.", "The values leave out spin–orbit coupling.", "The remaining notes are on the crystal's structure and ground state.", "r²SCAN+rVV10 puts Cu's and Ag's filled d levels too high, so such a compound's gap is typically 0.6 to 1.1 eV too narrow, and can close."], "values": {"mean_charges_e": {"Ag": 0.4, "Ta": 2.11, "S": -0.84}, "mean_basin_volumes_Å3": {"Ag": 19.9, "Ta": 11.9, "S": 21.7}}, "structure": {"cell": {"a": 7.079, "b": 3.269, "c": 8.549, "beta": 102.12}, "sites": [["Ag", "2e", 0.0254, 0.25, 0.1618], ["Ta", "2e", 0.4052, 0.25, 0.7669], ["S", "2e", 0.3644, 0.25, 0.3], ["S", "2e", 0.6771, 0.25, 0.0321], ["S", "2e", 0.811, 0.25, 0.3915]], "relaxed_in": "r²SCAN+rVV10", "starting_structure": "a calculated one from the Alexandria database"}, "ground_state": {"method": "r²SCAN+rVV10", "program": "our DFT code", "energy_above_hull_meV_per_atom": 54, "magnetic_order": "none"}, "notes_on_the_results": {"notes": ["The remaining notes are on the crystal's structure and ground state.", "The crystal's relaxation began in space group P-1 with 10 atoms in the primitive cell, and ended within 0.03 Å of the higher symmetry of space group P2_1/m.", "The crystal lies 54 meV per atom above another structure of this formula, a measured one (COD 1509528) in space group Cmcm."]}, "run_times": {"this_property": ["Our DFT code, r²SCAN+rVV10 single point with Bader charges (10 atoms, 216 k-points): 19 s on 16 vCPUs (Intel Xeon)."]}}